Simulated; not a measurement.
{"formula": "NaAl(AsO4)F", "space_group": "C2/c", "property": "phonon spectrum", "method": {"name": "harmonic phonons by finite displacements in r²SCAN", "program": "The DFT code for the forces and phonopy 4.13 for the interpolation, with our own scripts for the force constants and sums", "known_error": "In our tests of r²SCAN on insulators without moments, the highest optical frequency at Γ, without any longitudinal shift, was typically 1.3% from the measured one (91 crystals) and the entropy at 298 K 1.2% (62), with nine in ten within about 6 and 4%, but one soft polar mode was 30% too low."}, "notes": ["The force constants are from frozen waves at 6 distinct wavevectors, on a superlattice that is at least 10 Å across.", "The LO–TO splitting is from Born charges and ε∞ found by perturbation theory with r²SCAN.", "The optical frequencies at Γ are without the shift of the longitudinal modes.", "The sums over the modes are given whether or not the crystal survives to each temperature, and leave out anharmonicity and thermal expansion.", "An instability between the calculated wavevectors could be missed, as could a weak one to a uniform strain.", "The Debye temperature is that of a Debye spectrum with the same mean frequency, and can lie far from the usual one, which rests on the sound waves.", "The dispersion's lines are in the reciprocal axes of the conventional cell, and run from Γ up to the wave that doubles the primitive cell. A point with * is interpolated, which is least sure for the lowest branches, and can make a real mode imaginary. At ζ = 0 the longitudinal modes have their shift for that direction.", "Wavevectors q are in the reciprocal axes of the conventional cell. After ≡ comes the shortest equivalent one.", "The remaining notes are on the crystal's structure and ground state.", "The gap in r²SCAN is typically 20 to 30% too narrow, by our tests."], "values": {"has_imaginary_modes": false, "highest_frequency_cm-1": 966, "optical_frequencies_at_gamma_cm-1": [98, 117, 120, 138, 163, 182, 186, 207, 212, 248, 250, 251, 252, 268, 281, 290, 312, 313, 315, 321, 324, 348, 376, 376, 384, 431, 438, 456, 468, 468, 493, 498, 522, 538, 548, 565, 572, 815, 818, 828, 830, 873, 907, 917, 919], "highest_longitudinal_frequency_at_gamma_cm-1": 966, "frequencies_at_zone_boundary_cm-1": {"q = (1/2, 1/2, 0)": [80, 106, 111, 134, 139, 142, 163, 175, 190, 204, 207, 209, 212, 233, 245, 257, 266, 269, 291, 310, 312, 316, 322, 336, 343, 373, 374, 404, 404, 445, 448, 471, 498, 500, 520, 533, 540, 543, 561, 612, 811, 836, 853, 855, 874, 909, 920, 955], "q = (0, 0, 1/2)": [85, 85, 101, 101, 136, 136, 150, 150, 188, 188, 215, 215, 236, 236, 248, 248, 254, 254, 296, 296, 318, 318, 359, 359, 377, 377, 413, 413, 419, 419, 447, 447, 495, 495, 510, 510, 537, 537, 593, 593, 817, 817, 830, 830, 912, 912, 935, 935], "q = (1/2, 1/2, 1/2)": [93, 108, 115, 129, 130, 150, 158, 175, 197, 204, 206, 212, 217, 233, 241, 247, 262, 292, 296, 299, 313, 315, 339, 348, 374, 381, 385, 387, 416, 424, 426, 473, 484, 498, 510, 520, 537, 550, 586, 596, 811, 834, 854, 855, 892, 892, 916, 951], "q = (1, 0, 0) ≡ (0, 1, 0)": [97, 103, 125, 136, 155, 169, 172, 177, 180, 211, 214, 231, 240, 243, 252, 272, 275, 280, 281, 287, 299, 301, 308, 329, 346, 365, 369, 410, 412, 469, 473, 484, 486, 500, 503, 510, 524, 555, 571, 590, 817, 842, 857, 865, 883, 903, 924, 949], "q = (1, 0, 1/2) ≡ (0, 1, 1/2)": [118, 118, 134, 134, 168, 168, 169, 169, 198, 198, 215, 215, 235, 235, 256, 256, 278, 278, 297, 297, 305, 305, 318, 318, 365, 365, 389, 389, 444, 444, 475, 475, 484, 484, 501, 501, 541, 541, 573, 573, 832, 832, 861, 861, 894, 894, 934, 934]}, "dispersion_cm-1": {"(ζ, 0, 0)": {"ζ = 0": [0, 0, 0, 98, 117, 121, 138, 163, 182, 186, 207, 218, 248, 250, 251, 254, 268, 281, 291, 312, 313, 321, 324, 330, 348, 376, 376, 428, 431, 438, 456, 468, 493, 498, 505, 522, 538, 562, 572, 595, 815, 818, 830, 846, 907, 917, 919, 961], "ζ = 1/2*": [86, 101, 120, 126, 143, 161, 164, 176, 183, 197, 203, 213, 220, 228, 249, 250, 257, 284, 285, 302, 308, 320, 322, 342, 356, 363, 376, 396, 409, 444, 450, 477, 486, 492, 507, 530, 549, 561, 584, 586, 824, 831, 845, 852, 880, 906, 928, 948], "ζ = 1": [97, 103, 125, 136, 155, 169, 172, 177, 180, 211, 214, 231, 240, 243, 252, 272, 275, 280, 281, 287, 299, 301, 308, 329, 346, 365, 369, 410, 412, 469, 473, 484, 486, 500, 503, 510, 524, 555, 571, 590, 817, 842, 857, 865, 883, 903, 924, 949]}, "(0, ζ, 0)": {"ζ = 0": [0, 0, 0, 98, 117, 120, 138, 163, 182, 186, 207, 212, 248, 250, 251, 252, 268, 281, 290, 312, 315, 317, 324, 348, 353, 376, 384, 386, 431, 456, 468, 468, 473, 493, 502, 538, 548, 559, 565, 596, 815, 818, 828, 873, 896, 907, 919, 951], "ζ = 1/2*": [56, 74, 107, 117, 146, 149, 159, 176, 198, 204, 208, 217, 219, 231, 238, 244, 270, 279, 279, 312, 312, 327, 329, 332, 368, 369, 379, 385, 425, 449, 471, 476, 490, 493, 493, 519, 546, 562, 565, 592, 816, 834, 837, 878, 882, 912, 915, 950], "ζ = 1": [97, 103, 125, 136, 155, 169, 172, 177, 180, 211, 214, 231, 240, 243, 252, 272, 275, 280, 281, 287, 299, 301, 308, 329, 346, 365, 369, 410, 412, 469, 473, 484, 486, 500, 503, 510, 524, 555, 571, 590, 817, 842, 857, 865, 883, 903, 924, 949]}, "(0, 0, ζ)": {"ζ = 0": [0, 0, 0, 98, 117, 136, 138, 163, 182, 186, 207, 212, 248, 250, 251, 252, 268, 281, 290, 312, 313, 321, 324, 325, 361, 376, 376, 431, 438, 455, 456, 468, 470, 493, 498, 522, 538, 548, 572, 628, 815, 818, 830, 830, 907, 917, 919, 944], "ζ = 1/4*": [46, 59, 88, 104, 121, 129, 142, 168, 175, 191, 211, 213, 239, 242, 251, 255, 262, 265, 288, 308, 315, 321, 340, 349, 362, 372, 390, 419, 434, 447, 448, 455, 478, 501, 509, 514, 538, 545, 571, 618, 816, 818, 830, 830, 909, 915, 925, 942], "ζ = 1/2": [85, 85, 101, 101, 136, 136, 150, 150, 188, 188, 215, 215, 236, 236, 248, 248, 254, 254, 296, 296, 318, 318, 359, 359, 377, 377, 413, 413, 419, 419, 447, 447, 495, 495, 510, 510, 537, 537, 593, 593, 817, 817, 830, 830, 912, 912, 935, 935]}}, "density_of_states": {"bin_width_cm-1": 50, "percent_of_modes": [0, 2, 9, 9, 12, 9, 9, 8, 5, 8, 6, 6, 1, 0, 0, 0, 6, 5, 6, 1]}, "mean_frequency_cm-1": 413, "mean_frequency_by_element_cm-1": {"Na": 198, "Al": 422, "As": 346, "O": 494, "F": 362}, "debye_temperature_of_the_mean_frequency_K": 792, "widest_gap_cm-1": 180, "branch_groups": [{"branches": 40, "range_cm-1": [0, 631], "kinetic_energy_percent": {"O": 43, "Na": 15, "F": 15, "Al": 15, "As": 13}}, {"branches": 8, "range_cm-1": [811, 966], "kinetic_energy_percent": {"O": 86, "As": 12}}], "zero_point_energy_meV_per_atom": 76.8, "vibrational_free_energy_meV_per_atom": {"50 K": 77, "100 K": 76, "200 K": 69, "298 K": 55, "600 K": -22, "1000 K": -178}, "vibrational_entropy_J_per_K_mol_atoms": {"50 K": 0.7, "100 K": 3.4, "200 K": 10.4, "298 K": 16.8, "600 K": 31.1, "1000 K": 43.1}, "isochoric_heat_capacity_J_per_K_mol_atoms": {"50 K": 1.9, "100 K": 6.6, "200 K": 13.9, "298 K": 17.9, "600 K": 22.5, "1000 K": 24.0}, "isochoric_specific_heat_at_298_K_J_per_g_K": 0.688, "mean_on_site_force_constant_N_per_m": {"Na": 62, "Al": 319, "As": 830, "O": 298, "F": 170}, "rms_displacement_along_one_axis_at_298_K_Å": {"Na": 0.116, "Al": 0.065, "As": 0.059, "O": 0.083, "F": 0.081}, "rms_displacement_along_one_axis_at_0_K_Å": {"Na": 0.066, "Al": 0.043, "As": 0.033, "O": 0.056, "F": 0.055}, "rms_displacement_by_axis_at_298_K_Å": {"Na": {"a": 0.113, "b": 0.084, "c": 0.154}, "Al": {"a": 0.067, "b": 0.063, "c": 0.063}, "As": {"a": 0.058, "b": 0.056, "c": 0.065}, "O": {"a": 0.077, "b": 0.079, "c": 0.091}, "F": {"a": 0.095, "b": 0.077, "c": 0.065}}}, "structure": {"cell": {"a": 6.575, "b": 8.5, "c": 7.009, "beta": 115.5}, "sites": [["Na", "4e", 0, 0.3288, 0.25], ["Al", "4a", 0, 0, 0], ["As", "4e", 0, 0.6857, 0.25], ["O", "8f", 0.1025, 0.2028, 0.6115], ["O", "8f", 0.1994, 0.4361, 0.9157], ["F", "4e", 0, 0.066, 0.25]], "relaxed_in": "r²SCAN", "starting_structure": "a measured one from the Crystallography Open Database"}, "ground_state": {"method": "r²SCAN", "program": "dft", "energy_above_hull_meV_per_atom": 0, "magnetic_order": "none"}, "notes_on_the_results": {"notes": ["The zone's boundary is listed only where a wave doubles the cell. The softest mode there has 31% of its kinetic energy on Na, 26% on O, 23% on As and 12% on Al, and moves the atoms mostly along c. Na moves furthest."]}, "run_times": {"this_property": ["r²SCAN single point, 31 runs (16 atoms, 64 k-points): 12 to 20 s each on 4 vCPUs (AMD EPYC), summing to 8.5 min.", "r²SCAN single point, 90 runs (32 atoms, 32 k-points): 8 to 29 s each on 16 vCPUs, summing to 17 min.", "r²SCAN DFPT permittivity and Born charges with their ground state (16 atoms, 63 k-points, further k-points of its own for the field's response): 13 s on 16 vCPUs (AMD EPYC).", "phonopy, phonon spectrum and thermal properties from given force constants (16 atoms): 6 s on 4 vCPUs (AMD EPYC).", "phonopy, phonon density of states from given force constants (16 atoms): 4 s on 4 vCPUs (AMD EPYC).", "phonopy, phonon dispersion from given force constants (16 atoms): 1 s on 4 vCPUs (AMD EPYC).", "Together these used 5.2 vCPU-hours."]}}